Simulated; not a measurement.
{"formula": "LuOsB4", "space_group": "Pbam", "property": "electric field gradients and quadrupole couplings", "method": {"name": "r²SCAN", "program": "dft", "known_error": "These runs use's own PAW data, which differ from the ground state's."}, "notes": ["The gradients are for atoms at rest. Vzz is the tensor's principal value of largest size. A coupling is the size of eQVzz/h, for the isotope's tabulated quadrupole moment Q (Stone, IAEA, INDC(NDS)-0833, 2021). A site's number counts its element's sites in the structure's order.", "Spin–orbit coupling is left out, which can move the gradients at and beside Lu and Os. In our tests it moved some heavy elements' by next to nothing, and Bi's in Bi₂Se₃ by over half.", "We haven't compared a gradient at Os with measurement, so the known error doesn't cover it."], "caution": "Some of these results are doubtful; see the notes after them.", "structure": {"cell": {"a": 5.901, "b": 11.411, "c": 3.523}, "sites": [["Lu", "4g", 0.129, 0.15, 0], ["Os", "4g", 0.1423, 0.406, 0], ["B", "4h", 0.0238, 0.6925, 0.5], ["B", "4h", 0.1133, 0.5476, 0.5], ["B", "4h", 0.135, 0.9705, 0.5], ["B", "4h", 0.2079, 0.8138, 0.5]], "relaxed_in": "r²SCAN", "starting_structure": "a calculated one from the Materials Project"}, "values": {"sites": {"Lu": {"Vzz_1e21_V_per_m2": 8.48, "asymmetry": 0.41, "isotope": "175Lu", "quadrupole_coupling_size_MHz": 715, "highest_NQR_line_MHz": 151}, "Os": {"Vzz_1e21_V_per_m2": 6.36, "asymmetry": 0.63, "Vzz_axis": "along c", "isotope": "189Os", "quadrupole_coupling_size_MHz": 132, "highest_NQR_line_MHz": 70.4}, "B1": {"Vzz_1e21_V_per_m2": -0.85, "asymmetry": 0.16, "isotope": "11B", "quadrupole_coupling_size_MHz": 0.839, "highest_NQR_line_MHz": 0.421}, "B2": {"Vzz_1e21_V_per_m2": 0.97, "asymmetry": 0.35, "isotope": "11B", "quadrupole_coupling_size_MHz": 0.956, "highest_NQR_line_MHz": 0.488}, "B3": {"Vzz_1e21_V_per_m2": -0.9, "asymmetry": 0.35, "isotope": "11B", "quadrupole_coupling_size_MHz": 0.884, "highest_NQR_line_MHz": 0.451}, "B4": {"Vzz_1e21_V_per_m2": -0.77, "asymmetry": 0.87, "isotope": "11B", "quadrupole_coupling_size_MHz": 0.754, "highest_NQR_line_MHz": 0.422}}}, "ground_state": {"method": "r²SCAN", "program": "dft", "energy_above_hull_meV_per_atom": 4, "magnetic_order": "none"}, "notes_on_the_results": {"notes": ["By Löwdin's projections in the DFT code, Os's d orbitals hold 6.79 electrons, and dxy + dx²−y² − (dxz + dyz)/2 − dz² is +0.25, with z along the axis of Vzz. These counts move charge from anions to cations, so they compare only between sites with like neighbours, and to about 0.03 electron. A positive imbalance makes Vzz more positive, but uneven p orbitals, which aren't counted, often outweigh it.", "At Lu, B1, B2, B3 and B4, a coarser mesh of k-points may change the gradient by up to a quarter, or by 0.04 × 10²¹ V/m² where it is small.", "Where the asymmetry is near 1, Vzz's sign and axis say little."]}, "run_times": {"this_property": ["r²SCAN single point with electric field gradients (24 atoms, 768 k-points): 2.9 min on 4 vCPUs (Intel Xeon).", "r²SCAN single point with electric field gradients on a coarser k-mesh as a check (24 atoms, 360 k-points): 39 s on 4 vCPUs (Intel Xeon).", "r²SCAN single point (24 atoms, 360 k-points): 25 s on 16 vCPUs (AMD EPYC).", "Together these used 21 vCPU-minutes."]}}